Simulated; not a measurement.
{"formula": "TbCrO4", "space_group": "I4_122", "property": "piezoelectric response", "method": {"name": "r²SCAN+U (U = 1 eV on Cr), from the Berry phases and stresses of strained cells, the Born charges and the vibrations at Γ, at 0 K, with those charges from Berry phases, and with the electronic permittivity in HSE06, in its magnetic order", "program": "our DFT code", "known_error": "In our tests of r²SCAN on three crystals like wurtzite, d₃₃ was 2 to 20% from the measured one, and a soft crystal's coefficients, or those whose electrons' and atoms' parts largely cancel, can be much further off; none of those tests used our PAW files with 4f in the core or was on a magnet."}, "notes": ["Perturbation theory here doesn't take r²SCAN with spin, so the electronic permittivity, on which k² and g rest in part, is HSE06's. In our tests HSE06's electronic permittivity was 5% below the measured one in MnO, and 7 to 25% below PBEsol+U's in four oxides.", "The coefficients are the independent ones of one domain, in Voigt's notation, with x along a and y in the plane of a and b. e is for a held strain, and d for a free crystal. Both change sign in the inverted crystal.", "The remaining notes are on the crystal's structure and ground state.", "Tb is calculated as trivalent, with its 4f electrons held in the core, so their moment and levels are left out. Its PAW file is pslibrary's, regenerated with an added f projector that was set by agreement with VASP.", "Tb's filled 4f level can really lie above the anions' bands, and narrow the gap greatly.", "r²SCAN+U can choose the wrong magnetic order, or give one to a crystal that really has none.", "With a U, an order of the d orbitals can distort a crystal far more than it really does."], "values": {"largest_longitudinal_e_C_per_m2": 0.0, "largest_longitudinal_d_pC_per_N": 0.0, "largest_shear_d_pC_per_N": 2.8, "size_of_hydrostatic_d_pC_per_N": 0.0, "largest_longitudinal_g_mV_m_per_N": 0.0, "largest_thickness_coupling_k2_percent": 0.0, "largest_shear_thickness_coupling_k2_percent": 0.1, "largest_clamped_film_e31f_C_per_m2": 0.16, "largest_harvesting_figure_GPa": 0.27, "e_C_per_m2": {"e14": -0.14}, "d_pC_per_N": {"d14": -2.8}, "elastic_constants_GPa": {"C11": 240, "C12": 60.6, "C13": 92.1, "C33": 327, "C44": 50.1, "C66": 15.8}}, "structure": {"cell": {"a": 7.14, "c": 6.255}, "sites": [["Tb", "4a", 0, 0, 0], ["Cr", "4b", 0, 0, 0.5], ["O", "16g", 0.005, 0.6822, 0.9235]], "relaxed_in": "r²SCAN+U (U = 1 eV on Cr)", "starting_structure": "a measured one from the Crystallography Open Database"}, "ground_state": {"method": "r²SCAN+U", "program": "our DFT code", "energy_above_hull_meV_per_atom": 0, "magnetic_order_without_4f_moments": "ferromagnetic"}, "notes_on_the_results": {"notes": ["Its symmetry allows a shear response alone, and no longitudinal one. Of e₁₄, +0.01 comes from the electrons with the atoms held, and −0.15 from the atoms' shifts, to which the vibration at 760 cm⁻¹ (74% O and 26% Cr, by kinetic energy) gives −0.37.", "A plate's most nearly longitudinal thickness vibration has a coupling k² of under 0.1%, however the plate is cut. A shear thickness vibration's k² is up to 0.1%, with the normal along (x, y, z) = (0.84, 0.00, 0.54). Its motion is along (x, y, z) = (0.00, 1.00, 0.00), with an e of 0.06 C/m² in size and a stiffness at zero field of 25.7 GPa. The static permittivity along that normal is 12.5.", "In a film that its substrate holds in the plane, the transverse coefficient e₃₁,f, which is the charge on its faces for a stretch in the plane, is up to 0.16 C/m² in size, with the film's normal along (x, y, z) = (0.30, 0.93, 0.22). With that normal, e₃₁,f is −0.16 C/m² for a stretch along (x, y, z) = (0.76, −0.09, −0.65), against +0.11 for one across that. Of the −0.16, +0.01 comes from the electrons with the atoms held, and −0.17 from the atoms' shifts, to which the vibration at 760 cm⁻¹ (74% O and 26% Cr, by kinetic energy) gives −0.42. The harvesting figure e₃₁,f²/ε is up to 0.27 GPa, with the normal along (x, y, z) = (0.29, 0.94, 0.18), where the film's relative permittivity is 10.2.", "The largest shear coefficient of any cut is 2.8 pC/N in size, with the field along any direction normal to c, and the shear in the plane normal to the field. The crystal isn't polar, so an equal pressure on all sides gives no polarisation.", "For comparison, the crystal was relaxed again and calculated wholly in PBEsol, with a U of 2.8 eV on Cr. Its volume there is 1.0% smaller. Its gap on the k-mesh is then 0.37 eV. That gives a largest longitudinal e of 0.00 C/m² and d of 0.0 pC/N. That relaxation, and any run in PBEsol with phonons or Berry phases, count in this record's times, but not in its values.", "The remaining notes are on the crystal's structure and ground state.", "The crystal's structure is within 0.1 Å of space group I4_1/amd.", "The crystal's relaxation began in space group I4_1/amd with 12 atoms in the primitive cell, and didn't keep that symmetry.", "In our tests on oxides of tetravalent or pentavalent Cr, so narrow a gap in r²SCAN with a U was typically a quarter of HSE06's. So it may be several times too narrow, though the only one that we could set against measurement was too wide."]}, "run_times": {"this_property": ["Our DFT code, r²SCAN+U finite-difference Γ-point phonons with their ground state (12 atoms, 256 k-points, spin-polarised): 8.6 min on 16 vCPUs (Intel Xeon).", "Our DFT code, r²SCAN+U single point with Berry-phase polarisation (12 atoms, 7×7×7 k-mesh, spin-polarised): 44 s on 4 vCPUs (Intel Xeon).", "Our DFT code, r²SCAN+U single point with Berry-phase polarisation, 15 runs (12 atoms, spin-polarised): from 10 s (8×8×8 k-mesh) to 65 s (7×7×7 k-mesh) on 16 vCPUs, summing to 8.8 min.", "Our DFT code, HSE06 single point (12 atoms, 45 k-points, spin-polarised): 83 s on 16 vCPUs (Intel Xeon).", "Our DFT code, HSE06 DFPT permittivity and Born charges with their ground state (12 atoms, 45 k-points, spin-polarised): 16 min on 32 vCPUs (Intel Xeon).", "Our DFT code, PBEsol+U single point, 5 runs (12 atoms, spin-polarised): from 3 s (32 k-points, light settings) to 34 s (256 k-points) on 4 vCPUs (AMD EPYC), summing to 57 s.", "Our DFT code, PBEsol+U search for the lowest filling of the orbitals, 2 runs (12 atoms, 3×3×3 k-mesh, spin-polarised, light settings): 6 to 35 s each on 4 vCPUs (AMD EPYC).", "Our DFT code, PBEsol+U relaxation (12 atoms, 5×5×5 k-mesh, spin-polarised, 8 steps): 1.7 min on 4 vCPUs (AMD EPYC).", "Our DFT code, PBEsol+U relaxation (12 atoms, 256 k-points, spin-polarised, 2 steps): 20 s on 16 vCPUs (AMD EPYC).", "Our DFT code, PBEsol+U single point with band energies (12 atoms, 256 k-points, bands at 97 k-points, spin-polarised): 19 s on 16 vCPUs (AMD EPYC).", "Our DFT code, PBEsol+U single point with band energies (12 atoms, 256 k-points, bands at 36 k-points, spin-polarised): 30 s on 4 vCPUs (AMD EPYC).", "Our DFT code, PBEsol+U DFPT Γ-point phonons, permittivity and Born charges with their ground state (12 atoms, 256 k-points, 256-point k-mesh for the field's response in a reduced basis, 1,152-point k-mesh for the sum of the electric susceptibility, spin-polarised): 8.8 min on 16 vCPUs (AMD EPYC).", "Our DFT code, PBEsol+U single point with Berry-phase polarisation, 5 runs (12 atoms, 8×8×8 k-mesh, spin-polarised): 28 s to 1.9 min each on 16 vCPUs, summing to 5.9 min.", "Together these used 18 vCPU-hours."]}}